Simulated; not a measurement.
{"formula": "RbPb3Cl7", "space_group": "C2/m", "property": "orbital make-up of the electronic states", "method": {"name": "r²SCAN+rVV10, with Löwdin's projections of the states", "program": "our DFT code", "known_error": "In our tests on 61 crystals, our DFT code and VASP agreed within 0.05 eV on a centre and 1 point on a share nine times in ten, but another choice of orbitals often changes a share by 10 to 60% of itself, and typically moves a centre by 0.1 eV, or by 0.3 for an early metal's d and 0.7 for a metal's p."}, "notes": ["Our DFT code projects the states on free atoms' orbitals, made orthogonal by Löwdin's method, and our own script averages over energy, so counts and shares are approximate.", "A shell's centre is the mean energy of the middle 80% of its filled states, over all its element's atoms, and its marks are the means around their 10% and 90% points. Its count includes its share of the bonds, so a formally empty shell has one too.", "Energies are from the valence-band top, and states are counted down to −17 eV. A shell may have gaps between its marks, so its centre is a mean and needn't be a level. Weight in a distant band can pull a mark far out, and the centre too.", "The shares of the highest filled and the lowest empty state are means over any states that are degenerate with them. Those within 0.3 eV can differ, since a flatter band nearby can outweigh that state.", "The rest of the states lies in shells that aren't named, such as most elements' outer s, or in no orbital, as between the atoms. Most metals' empty p shells aren't projected on, so their neighbours' counts and shares take in part of that weight.", "These states are calculated without spin–orbit coupling, which would split Pb 6p and Rb 4p.", "The remaining notes are on the crystal's structure and ground state.", "Without spin–orbit coupling, the gap in r²SCAN+rVV10 of a halide of Tl or Pb is typically about 10% too narrow.", "With spin–orbit coupling a gap in r²SCAN+rVV10 is usually too narrow, so it needn't be nearer the real one than the gap without."], "values": {"filled_shells": {"Rb 4p": {"electrons_per_atom": 6.0, "centre_eV": -9.28, "lower_mark_eV": -9.3, "upper_mark_eV": -9.2}, "Pb 6s": {"electrons_per_atom": 2.0, "centre_eV": -5.93, "lower_mark_eV": -7.5, "upper_mark_eV": -0.4}, "Pb 6p": {"electrons_per_atom": 1.2, "centre_eV": null, "lower_mark_eV": null, "upper_mark_eV": -1.8}, "Cl 3p": {"electrons_per_atom": 5.5, "centre_eV": -1.75, "lower_mark_eV": -3.3, "upper_mark_eV": -0.6}}, "shares_within_0.3_eV_of_the_valence_band_top_percent": {"Cl 3p": 78, "Pb 6s": 20, "Pb 6p": 1, "the rest": 1}, "shares_within_0.3_eV_of_the_conduction_band_bottom_percent": {"Pb 6p": 79, "Cl 3p": 7, "the rest": 14}, "shares_of_the_highest_filled_state_percent": {"Cl 3p": 79, "Pb 6s": 21, "the rest": 1}, "shares_of_the_lowest_empty_state_percent": {"Pb 6p": 81, "Cl 3p": 4, "the rest": 15}}, "structure": {"cell": {"a": 9.034, "b": 10.609, "c": 7.088, "beta": 107.45}, "sites": [["Rb", "2a", 0, 0, 0], ["Pb", "2b", 0, 0.5, 0], ["Pb", "4h", 0, 0.2698, 0.5], ["Cl", "2c", 0, 0, 0.5], ["Cl", "4i", 0.3454, 0, 0.2953], ["Cl", "8j", 0.1785, 0.2921, 0.2194]], "relaxed_in": "r²SCAN+rVV10", "starting_structure": "a calculated one from the Alexandria database"}, "ground_state": {"method": "r²SCAN+rVV10", "program": "our DFT code", "energy_above_hull_meV_per_atom": 64, "magnetic_order": "none"}, "notes_on_the_results": {"notes": ["Part of Pb 6p lies far down, among the s bands, which pull its lower mark down to −14.1 eV, and can pull its centre too, which comes out at −4.41 eV, so neither is given as a value.", "The highest energy at which Rb 4p holds most of the states is −9.18 eV, and the next band begins 1.90 eV above that."]}, "run_times": {"this_property": ["Our DFT code, r²SCAN+rVV10 single point with density of states (11 atoms, 4×4×4 k-mesh, 648-point k-mesh for the density of states): 39 s on 16 vCPUs (Intel Xeon)."]}}